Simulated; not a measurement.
{"formula": "CsPtUTe3", "space_group": "Cmcm", "property": "band gap", "method": {"name": "HSE06, without phonons or spin–orbit coupling", "program": "dft", "known_error": "In our tests HSE06 left no gap in two magnets that are measured to have one of about 1 eV or more."}, "notes": ["The calculation keeps the crystal's symmetry, so it could miss a gap that needs orbitals or charges to order, or atoms to pair.", "Spin–orbit coupling, which is left out, can open a gap in a partly filled 4d or 5d shell.", "The remaining notes are on the crystal's structure and ground state.", "A partly filled 5f shell has several states in r²SCAN, and a calculation can end in one that is up to 0.1 eV per atom above the lowest, with another gap and another ranking of the magnetic orders. In our tests, r²SCAN's volumes for metals with moments on uranium ran from 4% too small to 7% too large.", "DFT can miss strong correlation in the 5f bands of uranium, so the real states at the Fermi level may be quite different.", "r²SCAN+rVV10 can give a metal moments that are too large, or that the real one lacks, and can choose the wrong order."], "caution": "The crystal's structure or ground state is in some doubt; see the notes after the results.", "structure": {"cell": {"a": 4.143, "b": 17.424, "c": 11.158}, "sites": [["Cs", "4c", 0, 0.2547, 0.25], ["Pt", "4c", 0, 0.5303, 0.25], ["U", "4a", 0, 0, 0], ["Te", "4c", 0, 0.9362, 0.25], ["Te", "8f", 0, 0.3755, 0.5579]], "relaxed_in": "r²SCAN+rVV10", "starting_structure": "a calculated one from the Alexandria database"}, "values": {"band_gap_eV": 0.0}, "ground_state": {"method": "r²SCAN+rVV10", "program": "dft", "energy_above_hull_meV_per_atom": 32, "band_gap_eV": 0.0, "band_gap_with_spin_orbit_eV": 0.0, "magnetic_order": "antiferromagnetic", "kind_of_order_is_decided_in_this_method": false}, "notes_on_the_results": {"notes": ["The remaining notes are on the crystal's structure and ground state.", "The ground state's moments on uranium are the spins alone, without the orbital moments that spin–orbit coupling brings. The real moments on uranium, and their order, may be quite different, and in many such metals they vanish.", "The magnetic order is undecided, since the lowest states are too close to rank with confidence."]}, "run_times": {"this_property": ["HSE06 single point with band energies, 2 runs (24 atoms, 10 k-points, bands at 9 k-points, spin-polarised): 27 to 39 min each on 32 vCPUs.", "PBEsol+U single point, 3 runs (24 atoms, 6 k-points, spin-polarised): 44 to 46 s each on 4 vCPUs, summing to 2.2 min.", "PBEsol+U search for the lowest filling of the orbitals (24 atoms, 6 k-points, spin-polarised, light settings): 12 min on 4 vCPUs (Intel Xeon).", "Together these used 36 vCPU-hours."]}}